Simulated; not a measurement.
{"film": "amorphous InGaZnO₄ (cooled at 3 K/ps)", "defect": "one added H", "method": "Plane-wave PAW DFT in VASP 6.6.1, with the potentials In_d, Ga_d_GW, Zn, O and H, at 450 eV, in a periodic amorphous cell of about 72 metal atoms, made self-consistent at the one k-point (¼, ¼, ¼). Each run begins with a rough one in PBEsol, which in a charged cell gives a BRMIX warning, as it starts from neutral atoms. Every run is a single point at a structure that r²SCAN relaxed in our DFT code, in a cell that a learned potential had quenched. A defect's structure is a minimum from a search about one site. It needn't be the lowest there, nor its charge the stable one. The cell has one defect for about 100 O, and a uniform background cancels any charge. Its O are matched to the perfect film's by the least movement, which also names any vacant site, and a distance from the defect is from the nearest of that site and its H. r²SCAN and LAK are meta-GGAs, and HSE06 is a screened hybrid. A quadrupole coupling, as NMR sees it, is C_Q = eQV_zz/h, where V_zz is the largest principal value in size of the electric field gradient at the nucleus, with the atoms at rest and no spin. η is that tensor's asymmetry, from 0 to 1, and near 1 the sign of C_Q means little. Q is 2.85783 for ²H, −25.58 for ¹⁷O, 772 for ¹¹⁵In, 107 for ⁷¹Ga and 122 for ⁶⁷Zn, in mb (Pyykkö, Mol. Phys. 116, 1328, 2018), the last good to 8%. The cores are frozen, so their polarisation is left out. The atoms described are any H, any hydroxyl's O, the nearest metal to any H on metal and, where electrons are trapped, the nearby metal or pair of metals whose spheres gain most s electrons in r²SCAN. Beside an H, those must also match the metals that hold the electrons in our DFT code. If that leaves no O or no metal, the most changed one is added, which is that within 4 Å whose 1s level the defect moves most, up or down. In, Ga and Zn count as bonded to O within 2.65, 2.35 and 2.5 Å, and to H within 2.45, 2.2 and 2.25, and H to O within 1.3.", "film's_making": "The film is modelled by 8 cubic, periodic and stoichiometric cells of 168 atoms, with no surface and no hydrogen of their own. A learned potential cooled each from a melt, at 3 K/ps from 1,900 to 700 K, at no pressure. r²SCAN relaxed the cells to zero pressure, though a cube keeps a shear stress of about 1 GPa, and aged them: it put a vacancy (neutral, and +2) or a proton at each O, or a hydride beside each metal atom, relaxed, undid that and relaxed again, and kept any form that was over 0.04 eV lower with no O–O or metal–metal bond. A wider search can still find lower ones. A sputtered or ALD film isn't made so, and its structure may differ.", "known_errors": "Against PySCF's r²SCAN with all electrons in 11 small molecules, the gradients at In, Ga and Zn were on average 10 to 12% too small with the usual potentials, and 2 to 4% with semicore ones, which free the next s and p shells. With either they were about 4% too small at O, and 3% too large at H. In four cells of amorphous InGaZnO₄, semicore potentials raised In's by 10%, Ga's by 9% and Zn's by 4%. No value here is corrected for that. In five defects' cells with the usual potentials, a cutoff of 600 eV or four k-points moved an element's in r²SCAN by under 1% on average. No larger cell was tried, and no second code has repeated a film.", "lab_check": "Against seven measured couplings of Zn, Ga and O in crystalline oxides and hydroxides, r²SCAN's median miss was 20%, which misses our bar of 15%, LAK's 20% and HSE06's 18%. r²SCAN's were 20 to 26% too small at three Ga, 43% at the one Zn, and up to 17% too large at three O. With semicore potentials, which we tried afterwards, its median miss was 18%. We found none at In or H, or in a film.", "series": "Quadrupole couplings: added H atoms in amorphous InGaZnO₄ (cooled at 3 K/ps)", "cell": {"name": "cell 3, site 72", "atoms_with_no_defect": "In24 Ga24 Zn24 O96", "side_Å": 12.85, "film's_density_g/cm³": 5.88}, "charge": "−1", "hydrogen_is": "a hydroxyl", "atoms_within_4_Å_of_the_defect_or_described_below,_by_their_numbers_in_this_cell,_xyz_in_Å": "H 168: 0.00 0.00 0.00; O 119: -0.43 0.35 -0.83; O 89: -0.05 -0.72 1.42; Ga 46: -1.57 0.27 1.67; Zn 64: -2.18 -0.65 -1.11; Zn 69: 0.45 0.12 -2.53; O 82: -1.39 2.04 1.09; In 3: -1.44 2.31 -1.15; O 102: -2.86 -0.65 0.69; Zn 61: 1.22 -0.20 2.82; In 13: 0.39 -2.87 1.17; O 72: 1.80 1.46 -2.24; In 15: 3.08 0.45 1.29; O 95: -1.11 -3.22 -0.28; O 126: 2.04 -2.76 -0.30; O 108: 2.33 2.55 0.59; O 105: -1.80 -1.45 -2.72; Ga 43: 1.77 2.90 -1.18; O 151: -3.22 1.19 -1.31; O 78: -1.10 1.36 -3.24; O 150: 1.14 -1.46 -3.35; O 98: 0.14 3.70 -1.28; Zn 52: -2.72 -2.70 0.82; O 99: -1.94 0.14 3.46", "about_this_form": ["In r²SCAN this form's highest filled level lies over the conduction edge or within 0.3 eV of it, so in a larger cell the band may take its electrons.", "Its H is bonded as at charge +1, and metals nearby trap the two further electrons. Except in Ga-rich films with no In, such forms nearly always lie over their site's form at +1 in HSE06, even with the Fermi level at the conduction edge."], "nuclei": [{"nucleus": "²H of atom 168", "is": "a hydroxyl's H", "neighbours_(and_how_many_O_each_metal_has)": "nearest O at 0.999 and 1.60 Å; its O has Zn at 1.93 Å (4 O), Zn at 2.04 Å (4 O), In at 2.23 Å (6 O)", "C_Q_MHz": {"r²SCAN": 0.189, "LAK": 0.186, "HSE06": 0.189}, "η": {"r²SCAN": 0.08, "LAK": 0.09, "HSE06": 0.08}}, {"nucleus": "¹⁷O of atom 119", "is": "a hydroxyl's O", "neighbours_(and_how_many_O_each_metal_has)": "Zn at 1.93 Å (4 O), Zn at 2.04 Å (4 O), In at 2.23 Å (6 O); H at 0.999 Å", "from_the_defect_Å": 1.0, "in_the_perfect_film": "Ga at 1.86 Å (5 O), Zn at 1.88 Å (5 O), In at 2.10 Å (6 O), Zn at 2.15 Å (5 O)", "moved_from_there_Å": 0.39, "in_the_perfect_film_in_r²SCAN": {"C_Q_MHz": 2.83, "η": 0.89}, "C_Q_MHz": {"r²SCAN": -4.47, "LAK": -4.66, "HSE06": -4.54}, "η": {"r²SCAN": 0.24, "LAK": 0.22, "HSE06": 0.26}}, {"nucleus": "¹¹⁵In of atom 15", "is": "a metal with a share of the trapped electrons", "neighbours": "O at 2.09, 2.22, 2.32 and 2.33 Å; nearest metal Zn at 2.49 Å", "from_the_defect_Å": 3.37, "in_the_perfect_film": "O at 2.05, 2.07, 2.24, 2.29, 2.34 and 2.56 Å; nearest metal Ga at 3.21 Å", "moved_from_there_Å": 1.44, "s_electrons_gained_in_r²SCAN": 0.25, "in_the_perfect_film_in_r²SCAN": {"C_Q_MHz": -382, "η": 0.73}, "C_Q_MHz": {"r²SCAN": -496, "LAK": -505, "HSE06": -526}, "η": {"r²SCAN": 0.48, "LAK": 0.46, "HSE06": 0.47}}, {"nucleus": "⁶⁷Zn of atom 61", "is": "a metal with a share of the trapped electrons", "neighbours": "O at 1.95, 1.96 and 2.10 Å; nearest metal In at 2.49 Å", "from_the_defect_Å": 3.08, "in_the_perfect_film": "O at 1.86, 1.96, 2.02 and 2.08 Å; nearest metal Ga at 2.83 Å", "moved_from_there_Å": 0.48, "s_electrons_gained_in_r²SCAN": 0.06, "in_the_perfect_film_in_r²SCAN": {"C_Q_MHz": 31.6, "η": 0.93}, "C_Q_MHz": {"r²SCAN": 21.3, "LAK": 22.0, "HSE06": 22.6}, "η": {"r²SCAN": 0.7, "LAK": 0.63, "HSE06": 0.61}}], "other_atoms_within_4_Å": {"columns": "the atom (and its neighbours), its distance from the defect in Å, C_Q in MHz in the perfect film in r²SCAN, the same here in r²SCAN, LAK and HSE06, and η here in r²SCAN", "rows": ["O 89 (InGaZn, was In2GaZn) 1.60 2.85 -3.67 -3.56 -3.90 0.96", "Ga 46 (4 O, was 5 O) 2.31 18.0 4.2 4.2 4.4 0.22", "Zn 64 (4 O, was 5 O) 2.54 -22.0 -35.3 -35.5 -37.1 0.28", "Zn 69 (4 O, was 5 O) 2.57 -26.9 20.1 20.5 20.4 0.76", "O 82 (InGa2) 2.70 4.95 5.89 5.48 6.13 0.36", "In 3 (6 O) 2.96 -200 -246 -245 -260 0.57", "O 102 (InGaZn2, was Ga2Zn2) 3.01 3.99 -2.23 -2.17 -2.26 0.82", "In 13 (6 O) 3.13 198 165 164 173 0.30", "O 72 (GaZn2, was InGaZn2) 3.22 3.70 4.33 3.95 4.54 0.86", "O 95 (InGaZn) 3.42 4.92 4.54 4.21 4.74 0.67", "O 126 (In3, was In4) 3.45 1.31 5.48 5.00 5.81 0.22", "O 108 (InGa2Zn) 3.50 -3.21 -3.78 -3.64 -3.93 0.90", "O 105 (InZn2, was InZn3) 3.57 2.50 3.22 2.92 3.39 0.53", "Ga 43 (4 O) 3.60 16.4 20.3 20.2 21.1 0.17", "O 151 (In2Zn2) 3.67 -1.66 -2.18 -1.98 -2.38 0.24", "O 78 (In3Zn) 3.68 -1.74 -2.03 -1.81 -2.26 0.82", "O 150 (InGaZn) 3.83 5.91 5.83 5.42 6.04 0.36", "O 98 (InGaZn) 3.91 5.43 5.58 5.18 5.80 0.34", "Zn 52 (4 O, was 5 O) 3.92 14.4 -25.9 -26.1 -27.1 0.56", "O 99 (InGa2Zn, was Ga2Zn) 3.97 -1.79 -2.93 -2.78 -3.02 0.32"]}, "run_times": ["r²SCAN ground state, with core levels and field gradients, in VASP, 2 runs (168 to 169 atoms): 680 to 847 s each on 16 vCPUs (AMD EPYC, Intel Xeon).", "LAK ground state, with core levels and field gradients, in VASP (169 atoms): 763 s on 16 vCPUs (AMD EPYC).", "HSE06 ground state, with core levels and field gradients, in VASP (169 atoms): 3,061 s on 16 vCPUs (Intel Xeon)."]}